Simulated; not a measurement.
{"formula": "Hf4ZnC3", "space_group": "P6_3/mmc", "property": "Bader charges", "method": {"name": "r²SCAN, with Bader's analysis of the density", "program": "our DFT code", "known_error": "In our tests on over 100 crystals, our DFT code's and VASP's mean charges of an element differed by 0.01 e in the median, and by about 0.3 e at most, in perchlorates, where our DFT code's match a calculation with all the electrons."}, "notes": ["Sites are numbered by element in the order of the structure's list, and are given only where an element's atoms differ by 0.05 e or more.", "A Bader charge is not an oxidation state: in a salt it's usually smaller, and in an alloy it also counts how the atoms share the space.", "Our own script averages the atoms' charges, and gives any maximum of the density on a bond between two like atoms of a non-metal or metalloid to those atoms.", "Electrons between the atoms, as in an electride, count as an atom's unless the density has a maximum there.", "The values leave out spin–orbit coupling."], "values": {"mean_charges_e": {"Hf": 1.87, "Zn": -1.06, "C": -2.14}, "charges_of_unlike_sites_e": {"Hf1": 1.73, "Hf2": 2.01}, "mean_basin_volumes_Å3": {"Hf": 12.5, "Zn": 23.7, "C": 13.9}}, "structure": {"cell": {"a": 3.285, "c": 24.739}, "sites": [["Hf", "4e", 0, 0, 0.158], ["Hf", "4f", "1/3", "2/3", 0.0525], ["Zn", "2c", "1/3", "2/3", 0.25], ["C", "2a", 0, 0, 0], ["C", "4f", "1/3", "2/3", 0.6106]], "relaxed_in": "r²SCAN", "starting_structure": "a calculated one from the Open Quantum Materials Database"}, "ground_state": {"method": "r²SCAN", "program": "our DFT code", "energy_above_hull_meV_per_atom": 37, "magnetic_order": "none"}, "run_times": {"this_property": ["Our DFT code, r²SCAN single point with Bader charges (16 atoms, 450 k-points): 45 s on 4 vCPUs (AMD EPYC)."]}}